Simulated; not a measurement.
{"formula": "Cs3W2Cl9", "space_group": "P6_3/mmc", "property": "electric field gradients and quadrupole couplings", "method": {"name": "r²SCAN+U+rVV10 (U = 3 eV on W)", "program": "dft", "known_error": "In our tests on 74 crystals, none a known magnet or with a U, 83 quadrupole couplings lay typically 10% from the measured ones, but small ones can be far off, and in four salts with nearly degenerate d orbitals Fe's Mössbauer splittings were mostly 1.6 to 3 times too large."}, "notes": ["The gradients are for atoms at rest. Vzz is the tensor's principal value of largest size. A coupling is the size of eQVzz/h, for the isotope's tabulated quadrupole moment Q (Stone, IAEA, INDC(NDS)-0833, 2021). A site's number counts its element's sites in the structure's order.", "Spin–orbit coupling is left out, which can move the gradients at and beside W. In our tests it moved some heavy elements' by next to nothing, and Bi's in Bi₂Se₃ by over half.", "We haven't compared a gradient at W with measurement, so the known error doesn't cover it.", "The gradients are those of the magnetic state, whose order, uneven filling of the orbitals or slight distortion can give a site a gradient or an asymmetry that the structure's symmetry forbids. Where it makes a site's atoms differ, the largest is given. An NQR line leaves out the hyperfine field of that order, which would split it.", "The remaining notes are on the crystal's structure and ground state.", "The magnetic orders were compared without spin–orbit coupling, which is strong on W, and can change which is lowest.", "r²SCAN+U+rVV10 can choose the wrong magnetic order, or give one to a crystal that really has none."], "caution": "The crystal's structure or ground state is in some doubt; see the notes after the results.", "structure": {"cell": {"a": 7.236, "c": 17.91}, "sites": [["Cs", "2b", 0, 0, 0.25], ["Cs", "4f", "1/3", "2/3", 0.0742], ["W", "4f", "1/3", "2/3", 0.6653], ["Cl", "6h", 0.5043, 0.0086, 0.25], ["Cl", "12k", 0.1733, 0.3466, 0.5906]], "relaxed_in": "r²SCAN+U+rVV10 (U = 3 eV on W)", "starting_structure": "a measured one from the Crystallography Open Database"}, "values": {"sites": {"Cs1": {"Vzz_1e21_V_per_m2": -4.01, "asymmetry": 0.0, "isotope": "133Cs", "quadrupole_coupling_size_MHz": 0.333, "highest_NQR_line_MHz": 0.071}, "Cs2": {"Vzz_1e21_V_per_m2": 3.58, "asymmetry": 0.0, "isotope": "133Cs", "quadrupole_coupling_size_MHz": 0.297, "highest_NQR_line_MHz": 0.064}, "W": {"Vzz_1e21_V_per_m2": -1.04, "asymmetry": 0.05}, "Cl1": {"Vzz_1e21_V_per_m2": -10.1, "asymmetry": 0.55, "Vzz_axis": "at right angles to c", "isotope": "35Cl", "quadrupole_coupling_size_MHz": 20.0, "highest_NQR_line_MHz": 10.5}, "Cl2": {"Vzz_1e21_V_per_m2": 11.9, "asymmetry": 0.02, "Vzz_axis": "towards a neighbouring W", "isotope": "35Cl", "quadrupole_coupling_size_MHz": 23.5, "highest_NQR_line_MHz": 11.7}}}, "ground_state": {"method": "r²SCAN+U+rVV10", "program": "dft", "energy_above_hull_meV_per_atom": 0, "magnetic_order": "antiferromagnetic"}, "notes_on_the_results": {"notes": ["By Löwdin's projections, Cl1's p orbital along the axis of Vzz holds 1.88 electrons, and the two across it 1.75 each on average; Cl2's p orbital along the axis of Vzz holds 1.68 electrons, and the two across it 1.86 each on average. These counts move charge from anions to cations, so they compare only between sites with like neighbours, and to about 0.03 electron. In our tests an imbalance of under 0.2 electron followed the gradient poorly.", "The remaining notes are on the crystal's structure and ground state.", "The lowest calculated mixture of competing phases rests on the fitted energy of W, with which that metal's compounds are usually off by 0.1 eV for each of its atoms, and seldom by over 0.3. Alloys and other metal-rich compounds of W are left out in r²SCAN+U+rVV10, and one of them might lower the mixture.", "The ground state's band edges weren't searched for again with spin–orbit coupling, so its gap with that may be too wide.", "The gap in r²SCAN+U+rVV10 may be too narrow, but a U on Mo or W can also open a gap in a crystal that is really a metal.", "A U works against bonds between atoms of Mo or W, and favours moments in their place: in our tests with r²SCAN, it removed the pairs of MoO₂'s measured structure, and took the real La₂Mo₂O₇ from 9 to 67 meV per atom above the hull. Here such atoms have moments and lie near enough to bond, so those moments, the structure and any gap may be false, and the crystal may seem more stable than it is."]}, "run_times": {"this_property": ["r²SCAN+U+rVV10 single point with electric field gradients (56 atoms, 45 k-points, spin-polarised): 2.1 min on 16 vCPUs (AMD EPYC).", "r²SCAN+U+rVV10 single point (56 atoms, 45 k-points, spin-polarised): 2.5 min on 16 vCPUs (AMD EPYC).", "Together these used 74 vCPU-minutes."]}}